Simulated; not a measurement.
{"formula": "Pb3SnTe4", "space_group": "Pmn2_1", "property": "lattice thermal conductivity", "of": {"temperature_K": 300}, "method": {"name": "harmonic phonons by finite displacements in r²SCAN+rVV10", "program": "Our DFT code for the forces and phonopy 4.13 for the interpolation, with our own scripts for the force constants and sums", "known_error": "In our tests of r²SCAN, 11 of 136 crystals with a measured structure had an imaginary mode, and in 7 crystals whose lowest mode was at 20i to 73i cm⁻¹, VASP's lay within 9 cm⁻¹ of it."}, "notes": ["The vibrations are calculated without spin–orbit coupling, which can shift them with such heavy atoms.", "The remaining notes are on the crystal's structure and ground state.", "The ground state's two gaps alone don't show whether spin–orbit coupling has inverted the bands.", "Without spin–orbit coupling, the gap in r²SCAN+rVV10 of a compound of Pb, Bi or Po can be far wider than the real one, as it is in PbTe and Bi₂Te₃.", "With spin–orbit coupling a gap in r²SCAN+rVV10 is usually too narrow, unless the bands are inverted, so it needn't be nearer the real one than the gap without."], "caution": "The crystal's structure or ground state is in some doubt; see the notes after the results.", "structure": {"cell": {"a": 8.939, "b": 10.896, "c": 6.515}, "sites": [["Pb", "2a", 0, 0.1804, 0], ["Pb", "4b", 0.2262, 0.6602, 0.0023], ["Sn", "2a", 0, 0.8448, 0.514], ["Te", "2a", 0, 0.1789, 0.4941], ["Te", "2a", 0, 0.8781, 0.9784], ["Te", "4b", 0.2256, 0.6465, 0.493]], "relaxed_in": "r²SCAN+rVV10", "starting_structure": "a calculated one from the Alexandria database"}, "values": {"conductivity_W_per_m_K": null}, "ground_state": {"method": "r²SCAN+rVV10", "program": "our DFT code", "energy_above_hull_meV_per_atom": 155, "magnetic_order": "none"}, "notes_on_the_results": {"notes": ["No conductivity was calculated, since the Boltzmann equation needs every phonon to be real.", "There are imaginary modes at 4 of the 8 wavevectors that were calculated. The lowest calculated mode is 18i cm⁻¹ at Γ. It has 48% of its kinetic energy on Te and 45% on Pb, and moves the atoms mostly along a. So the crystal would probably distort at 0 K, unless zero-point motion prevents it. Heat can make such a structure stable, which harmonic phonons can't show.", "The remaining notes are on the crystal's structure and ground state.", "Another structure of this formula, one from the Materials Project in space group P4/mmm, lies 151 meV per atom below the crystal."]}, "run_times": {"this_property": ["Our DFT code, r²SCAN+rVV10 single point, 119 runs: from 25 s (16 atoms, 96 k-points) to 1.9 min (32 atoms, 48 k-points) on 16 vCPUs, summing to 2.2 h.", "Our DFT code, r²SCAN DFPT permittivity and Born charges with their ground state (16 atoms, 54 k-points, 250-point k-mesh for the density and further k-points of its own for the field's response): 11 min on 16 vCPUs (AMD EPYC).", "phonopy, phonon spectrum and thermal properties from given force constants (16 atoms): 5 s on 4 vCPUs (Intel Xeon).", "phonopy, phonon density of states from given force constants (16 atoms): 1 s on 4 vCPUs (Intel Xeon).", "Together these used 37 vCPU-hours."]}}